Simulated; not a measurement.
{"formula": "K5NaBr6", "space_group": "C2/m", "property": "effective masses", "method": {"name": "r²SCAN+rVV10 without spin–orbit coupling or phonons, as the bare bands' conductivity masses, averaged over each edge's carriers at 300 K", "program": "The DFT code and BoltzTraP2 26.3.1", "known_error": "We have no test on bands as narrow as its holes', whose masses depend strongly on the functional, and whose real carriers often hop as small polarons, while in our tests the electrons' masses of 12 semiconductors were 8% off HSE06's."}, "notes": ["A carrier's mass is the harmonic mean over directions.", "The distance to the next band is the least at one k-point, among the states within 0.1 eV of the edge.", "The remaining notes are on the crystal's structure and ground state.", "The gap of a halide in r²SCAN+rVV10 is typically 25 to 35% too narrow, by our tests."], "values": {"electron_mass_mₑ": 0.38, "electron_density_of_states_mass_mₑ": 0.38, "effective_density_of_conduction_states_at_300_K_per_cm3": 5.8e+18, "conduction_bottom_at": "Γ", "distance_to_the_next_conduction_band_eV": 1.89, "hole_mass_mₑ": 3.1, "hole_masses_by_direction_mₑ": {"at 2° from [101]": 2.9, "along b": 3.2, "at 2° from [10−1]": 3.2}, "hole_density_of_states_mass_mₑ": 4.7, "effective_density_of_valence_states_at_300_K_per_cm3": 2.5e+20, "valence_top_at": "Γ", "distance_to_the_next_valence_band_eV": 0.0}, "structure": {"cell": {"a": 7.892, "b": 13.662, "c": 7.883, "beta": 109.54}, "sites": [["K", "2a", 0, 0, 0], ["K", "4g", 0, 0.3297, 0], ["K", "4h", 0, 0.1659, 0.5], ["Na", "2d", 0, 0.5, 0.5], ["Br", "4i", 0.2637, 0, 0.7411], ["Br", "8j", 0.2388, 0.341, 0.7402]], "relaxed_in": "r²SCAN+rVV10", "starting_structure": "a calculated one from the Alexandria database"}, "ground_state": {"method": "r²SCAN+rVV10", "program": "dft", "energy_above_hull_meV_per_atom": 11, "magnetic_order": "none"}, "run_times": {"this_property": ["r²SCAN+rVV10 single point with band energies, 6 runs (12 atoms, 3×3×3 k-mesh): from 10 s (bands at 46 k-points) to 38 s (bands at 320 k-points) on 16 vCPUs, summing to 1.9 min.", "BoltzTraP2, band interpolation and Boltzmann transport (12 atoms, 12 bands, 514 irreducible k-points): 23 s on 4 vCPUs (Intel Xeon).", "Together these used 33 vCPU-minutes."]}}